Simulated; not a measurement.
{"formula": "MgRh3Ga2", "space_group": "P-3m1", "property": "relaxed structure and formation energy", "method": {"name": "r²SCAN", "program": "our DFT code", "known_error": "On alloys and other crystals with few anions or none in our tests, it missed measured formation enthalpies by 0.05 eV per atom and volumes by 1.5% on average. Its competing phases and elements may have used any of our builds. Put on one zero, their energies agreed within 0.13 meV per atom in nine of ten, but about one magnetic run in fifty ended in another state."}, "notes": ["A learned potential took the relaxation's first steps, and DFT finished it. No distortion of lower symmetry was looked for, except any that an order of spins or orbitals brings, so the crystal may be unstable against one.", "The hull is built from a list of measured and predicted phases of these elements, in the same method. Most of those were relaxed by a learned potential and then loosely by DFT, which in a few left the potential's cell as it was.", "In our tests the cohesive energies of 22 transition metals missed by 0.4 eV per atom on average, and a compound carries its elements' errors in proportion.", "The states at the Fermi level are averaged over about 0.1 eV.", "A label such as Rh1 counts that element's sites, in the structure's order.", "The formation energy is relative to hcp Mg, fcc Rh and α-Ga."], "values": {"formation_energy_eV_per_atom": -0.778, "energy_above_hull_meV_per_atom": 0, "cohesive_energy_eV_per_atom": 4.73, "band_gap_eV": 0.0, "states_at_fermi_level_per_eV_per_atom": 0.21, "unenhanced_sommerfeld_coefficient_mJ_per_K2_per_mol_of_atoms": 0.48, "density_g_per_cm3": 9.52, "volume_Å3_per_atom": 13.73, "magnetic_order": "none", "dimensions_of_bonding": 3, "is_polar": false, "nearest_neighbours_Å": {"Rh–Ga": 2.57, "Mg–Rh": 2.61}, "neighbours": {"Mg": "8 Rh (2 at 2.61 and 6 at 2.64 Å) and 6 Ga at 2.97 Å", "Rh1": "2 Mg at 2.61 Å, 6 Ga at 2.64 Å and 6 Rh at 2.97 Å", "Rh2": "5 Ga (3 at 2.57, 1 at 2.60 and 1 at 2.61 Å), 3 Mg at 2.64 Å and 6 Rh (3 at 2.97 and 3 at 3.11 Å)", "Ga": "8 Rh at 2.57 to 2.64 Å and 3 Mg at 2.97 Å"}, "shortest_distances_of_other_pairs_Å": {"Ga–Ga": 3.11}, "lowest_mixture_of_other_formulas": [{"formula": "MgRh4Ga3", "space_group": "R-3m", "share_of_atoms": 0.667, "formation_energy_eV_per_atom": -0.78, "structure_is_by_analogy": true}, {"formula": "MgRh2Ga", "space_group": "Fm-3m", "share_of_atoms": 0.333, "formation_energy_eV_per_atom": -0.731, "structure_is_from": "the Materials Project"}], "energy_above_that_mixture_meV_per_atom": -14}, "structure": {"cell": {"a": 4.27, "c": 5.216}, "sites": [["Mg", "1a", 0, 0, 0], ["Rh", "1b", 0, 0, 0.5], ["Rh", "2d", "1/3", "2/3", 0.1818], ["Ga", "2d", "1/3", "2/3", 0.6812]], "relaxed_in": "r²SCAN", "before_relaxation": {"source": "a guess, made by putting other elements into another crystal's structure, and relaxing or resizing it with learned potentials", "space_group": "P-3m1", "cell": {"a": 4.261, "c": 5.212}, "sites": [["Mg", "1a", 0, 0, 0], ["Rh", "1b", 0, 0, 0.5], ["Rh", "2d", "1/3", "2/3", 0.1803], ["Ga", "2d", "1/3", "2/3", 0.6798]]}}, "repeats": [{"of": "relaxation and ground state", "report": ["VASP relaxed MgRh₃Ga₂ again in r²SCAN, from our DFT code's structure but with its own starting spins, with VASP's own PAW files and energies of the elements. Our DFT code's values are in brackets.", "It has space group P-3m1, with a = 4.269 Å (4.270 Å), c = 5.221 Å (5.216 Å), and no atom shifted by more than 0.002 Å within the cell.", "Formation energy: −0.778 eV per atom (−0.778).", "Volume: 13.73 Å³ per atom (13.73).", "Gap: 0.00 eV (0.00)."], "run_times": {"this_calculation": ["The learned potential PET-OMat, finite-difference Hessian to precondition DFT's relaxation (6 atoms): 10 s on 4 vCPUs (AMD EPYC)."]}}], "notes_on_the_results": {"notes": ["Another structure of this formula, one from OQMD in space group P4/mmm, lies 37 meV per atom above the crystal.", "The relaxed crystal is itself among the listed phases, one built by analogy with a form of TmRh₃Ga₂.", "No lower state came from starting with parallel spins."]}, "run_times": {"relaxation_and_ground_state": ["The learned potential PET-MAD, first guess at the structure, which DFT may not use (6 atoms): 8 s on 4 vCPUs (AMD EPYC).", "Our DFT code, r²SCAN single point, 5 runs (6 atoms): from 6 s (135 k-points, spin-polarised) to 11 s (1,152 k-points) on 4 vCPUs (AMD EPYC), summing to 40 s.", "Our DFT code, r²SCAN relaxation (6 atoms, 525 k-points, 5 steps): 10 s on 4 vCPUs (AMD EPYC).", "Our DFT code, r²SCAN single point with band energies (6 atoms, 486 k-points, bands at 329 k-points): 15 s on 4 vCPUs (AMD EPYC).", "Together these used 4.9 vCPU-minutes."]}}